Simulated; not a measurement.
{"formula": "AlTe", "space_group": "C2/m", "property": "effective masses", "method": {"name": "r²SCAN+rVV10 without spin–orbit coupling or phonons, as the bare bands' conductivity masses, averaged over each edge's carriers at 300 K", "program": "The DFT code and BoltzTraP2 26.3.1", "known_error": "In our tests against HSE06 with spin–orbit coupling, r²SCAN's mean masses were 8% off for the electrons of 12 semiconductors and 13% off for the holes of nine, which were mostly too light."}, "notes": ["The layers lie in the ab plane.", "A carrier's mass is the harmonic mean over directions.", "The distance to the next band is the least at one k-point, among the states within 0.1 eV of the edge.", "Spin–orbit coupling on its heavy atoms can change the masses markedly.", "Coordinates of k are in the reciprocal axes of the conventional cell.", "The remaining notes are on the crystal's structure and ground state.", "Without spin–orbit coupling, a narrow gap in r²SCAN+rVV10 of a compound of Sb, Te, Hg or Tl can be too wide as well as too narrow."], "caution": "Some of these results are doubtful; see the notes after them.", "structure": {"cell": {"a": 10.295, "b": 4.07, "c": 6.592, "beta": 102.91}, "sites": [["Al", "4i", 0.1136, 0, 0.4533], ["Te", "4i", 0.3283, 0, 0.7763]], "relaxed_in": "r²SCAN+rVV10", "starting_structure": "a calculated one from the Alexandria database"}, "values": {"electron_mass_mₑ": 0.61, "electron_masses_by_direction_mₑ": {"at 3° from [10−1]": 0.43, "along b": 0.59, "at 25° from the normal to the ab plane": 1.1}, "electron_mass_within_layers_mₑ": 0.53, "electron_density_of_states_mass_mₑ": 1.6, "effective_density_of_conduction_states_at_300_K_per_cm3": 4.8e+19, "conduction_bottom_at": "zone-boundary point k = (0.5, 0.5, 0)", "distance_to_the_next_conduction_band_eV": 0.07, "hole_mass_mₑ": 0.47, "hole_masses_by_direction_mₑ": {"at 9° from [10−1]": 0.22, "at 17° from [101]": 0.96, "along b": 1.1}, "hole_mass_within_layers_mₑ": 0.49, "hole_density_of_states_mass_mₑ": 0.63, "effective_density_of_valence_states_at_300_K_per_cm3": 1.3e+19, "valence_top_at": "zone-boundary point k = (1, 0, 0)", "distance_to_the_next_valence_band_eV": 1.15}, "ground_state": {"method": "r²SCAN+rVV10", "program": "dft", "energy_above_hull_meV_per_atom": 66, "magnetic_order": "none"}, "notes_on_the_results": {"notes": ["HSE06 puts the conduction bottom at zone-boundary point k = (0, 0, 0.5), so the electrons' masses may differ from these.", "The remaining notes are on the crystal's structure and ground state.", "The crystal's relaxation began in space group P-1 with 4 atoms in the primitive cell, and ended within 0.03 Å of the higher symmetry of space group C2/m.", "Another structure of this formula, one built by analogy with a form of GaTe, in space group C2/m too but with its atoms arranged differently, lies 63 meV per atom below the crystal."]}, "run_times": {"this_property": ["r²SCAN+rVV10 single point with band energies (4 atoms, 72 k-points, bands at 212 k-points): 17 s on 4 vCPUs (Intel Xeon).", "r²SCAN+rVV10 single point with band energies, 4 runs (4 atoms, 72 k-points): from 4 s (bands at 284 k-points) to 8 s (bands at 264 k-points) on 16 vCPUs, summing to 21 s.", "BoltzTraP2, band interpolation and Boltzmann transport (4 atoms, 3 bands, 720 irreducible k-points): 16 s on 4 vCPUs (AMD EPYC).", "Together these used 7.8 vCPU-minutes."]}}